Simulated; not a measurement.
{"formula": "IrSb3", "space_group": "Im-3", "property": "sound speeds, the Debye temperature, and rough estimates of the thermal conductivity", "method": {"name": "Christoffel's equation for sound, starting from the crystal as relaxed in optB88-vdW", "program": "VASP 6.6.1", "run_in": "optB88-vdW", "by_quantity": ["Debye temperature, longitudinal speed of sound, transverse speed of sound: optB88-vdW, from the elastic constants"], "in_general": "The elastic constants, from strained cells in the ground state's own method, give the speeds and the Debye temperature. Cahill's model gives the conductivity of a glass, and Slack's formula a rough one for the crystal, with no scattering calculated and the anharmonicity guessed from Poisson's ratio. In our test on 51 measured crystals, with r²SCAN's elastic constants, Slack's was typically off by a factor of 2.6, either way. The ground state's own program gives the stresses. Our own scripts fit the elastic constants to them, and apply the published formulas."}, "values": {"longitudinal_sound_speed_of_a_polycrystal_in_km/s": 4.42, "shear_sound_speed_of_a_polycrystal_in_km/s": 2.57, "Debye_mean_of_the_sound_speeds_in_km/s": 2.84, "highest_sound_speed_in_any_direction_in_km/s": 4.64, "lowest_sound_speed_in_any_direction_in_km/s": 2.4, "acoustic_impedance_of_a_polycrystal_in_MRayl": 39.3, "Debye_temperature_from_the_elastic_constants_in_K": 285, "least_lattice_thermal_conductivity_at_300_K_by_Cahill's_model_in_W/(m_K)": 0.57, "lattice_thermal_conductivity_at_300_K_by_Slack's_formula_in_W/(m_K)": null}, "structure": {"cell": {"a": 9.412}, "sites": [["Ir", "8c", 0.25, 0.25, 0.25], ["Sb", "24g", 0, 0.1535, 0.3397]], "relaxed_in": "optB88-vdW", "starting_structure": "a measured one from the Crystallography Open Database"}, "notes_on_the_results": {"notes": ["Sound, from the elastic constants by VASP's optB88-vdW: in a polycrystal 4.42 km/s lengthwise and 2.57 in shear, from a bulk modulus of 95.7 GPa, a shear modulus of 58.5 GPa and a density of 8.88 g/cm³. Its acoustic impedance is 39.3 MRayl.", "The three waves' speeds in km/s are 4.64, 2.40 and 2.40 along a. Over all directions they range from 2.40 to 4.64.", "Debye temperature: 285 K, from a mean speed of 2.84 km/s, which is over the single crystal's directions and weights the slowest waves most.", "Cahill's model gives 0.57 W/(m K) at 300 K for the conductivity that its lattice would have as a glass, which is roughly the least that it could have.", "In optB88-vdW it is a metal, whose electrons carry and scatter heat, so Slack's estimate is left out."]}, "run_times": {"this_calculation": ["The learned potential PET-OMat, finite-difference Hessian to precondition DFT's relaxation, 2 runs (16 atoms): 10 to 11 s each on 4 vCPUs (AMD EPYC).", "VASP, optB88-vdW relaxation in a fixed cell for the elastic constants, 2 runs (16 atoms, 7×7×7 k-mesh): 29 min (3 steps) and 49 min (6 steps) on 32 vCPUs.", "Together these used 42 vCPU-hours."]}}